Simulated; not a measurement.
{"formula": "La4RhGa3", "space_group": "Pmm2", "property": "Bader charges", "method": {"name": "r²SCAN, with Bader's analysis of the density", "program": "our DFT code", "known_error": "In our tests on over 100 crystals, our DFT code's and VASP's mean charges of an element differed by 0.01 e in the median, and by about 0.3 e at most, in perchlorates, where our DFT code's match a calculation with all the electrons."}, "notes": ["Sites are numbered by element in the order of the structure's list, and are given only where an element's atoms differ by 0.05 e or more.", "A Bader charge is not an oxidation state: in a salt it's usually smaller, and in an alloy it also counts how the atoms share the space.", "Our own script averages the atoms' charges, and gives any maximum of the density on a bond between two like atoms of a non-metal or metalloid to those atoms.", "Electrons between the atoms, as in an electride, count as an atom's unless the density has a maximum there."], "caution": "The crystal's structure or ground state is in some doubt; see the notes after the results.", "structure": {"cell": {"a": 4.281, "b": 4.544, "c": 10.98}, "sites": [["La", "1a", 0, 0, 0], ["La", "1b", 0, 0.5, 0.475], ["La", "1c", 0.5, 0, 0.7003], ["La", "1d", 0.5, 0.5, 0.2038], ["Rh", "1a", 0, 0, 0.2531], ["Ga", "1b", 0, 0.5, 0.7742], ["Ga", "1c", 0.5, 0, 0.4006], ["Ga", "1d", 0.5, 0.5, 0.9136]], "relaxed_in": "r²SCAN", "starting_structure": "a calculated one from the Alexandria database"}, "values": {"mean_charges_e": {"La": 1.22, "Rh": -1.46, "Ga": -1.14}, "charges_of_unlike_sites_e": {"Ga1": -1.19, "Ga2": -1.04, "Ga3": -1.19}, "mean_basin_volumes_Å3": {"La": 25.8, "Rh": 27.6, "Ga": 27.5}}, "ground_state": {"method": "r²SCAN", "program": "our DFT code", "energy_above_hull_meV_per_atom": 30, "magnetic_order": "ferromagnetic", "kind_of_order_is_decided_in_this_method": false}, "notes_on_the_results": {"notes": ["The remaining notes are on the crystal's structure and ground state.", "The magnetic order is undecided, since the lowest states are too close to rank with confidence. DFT often gives a metal weak moments that the real one lacks, so this one's may not be real."]}, "run_times": {"this_property": ["Our DFT code, r²SCAN single point with Bader charges (8 atoms, 432 k-points, spin-polarised): 69 s on 16 vCPUs (AMD EPYC)."]}}